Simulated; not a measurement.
{"formula": "MgHgUI6", "space_group": "P312", "property": "magnetic ground state among collinear orders", "method": {"name": "r²SCAN+rVV10", "program": "dft", "known_error": "On compounds of Ce, Yb and the actinides in our tests, it told rightly whether a magnet has a net moment or is an antiferromagnet in 29 of 41, and gave moments to 30 of 43 that have no magnetic order. Its competing phases and elements may have used any of our builds. Put on one zero, their energies agreed within 0.13 meV per atom in nine of ten, but about one magnetic run in fifty ended in another state."}, "notes": ["The moments are spins alone, and a site's is that within a sphere whose radius is about 0.4 of its atom's shortest bond.", "The values with spin–orbit coupling rest on a further run, with no atom moved and the spins started along c. All the others leave it out. A small change in an actinide's spin doesn't show that the coupling matters little.", "A partly filled 5f shell has several states in r²SCAN, and a calculation can end in one that is up to 0.1 eV per atom above the lowest, with another gap and another ranking of the magnetic orders.", "The moments on uranium are the spins alone, without the orbital moment, which opposes the spin and is usually as large or larger. The real moments on uranium, and their order, may be quite different, or they may vanish.", "r²SCAN puts the filled 5f levels of uranium too high and the empty ones too low, so the real gap may be much wider than r²SCAN's, as it was by 1.5 to 2 eV in our tests of three dioxides."], "caution": "Some of these results are doubtful; see the notes after them.", "values": {"magnetic_order": "ferromagnetic", "kind_of_order_is_decided_in_this_method": false, "net_moment_μB_per_formula_unit": 2.0, "magnetisation_T": 0.057, "site_moments_μB": {"U": 2.1, "I": -0.03}, "with_spin_orbit": {"sizes_of_spin_moments_μB": {"U": 1.94}, "net_spin_moment_μB_per_formula_unit": 1.91}, "without_it_on_the_same_k_points": {"sizes_of_spin_moments_μB": {"U": 2.1}, "net_spin_moment_μB_per_formula_unit": 2.0}, "list_of_orders_from_another_structure_or_filling": [{"order": "spins opposed in none of the U–U pairs at 7.42 Å and all at 8.57 Å", "energy_meV_per_magnetic_atom": -0.4}, {"order": "parallel spins", "energy_meV_per_magnetic_atom": 0}, {"order": "spins opposed in all of the U–U pairs at 7.42 Å and all at 8.57 Å", "energy_meV_per_magnetic_atom": 0.8}, {"order": "spins opposed in half of the U–U pairs at 7.42 Å and none at 8.57 Å", "energy_meV_per_magnetic_atom": 1.0}]}, "structure": {"cell": {"a": 7.428, "c": 8.572}, "sites": [["Mg", "1a", 0, 0, 0], ["Hg", "1d", "1/3", "2/3", 0.5], ["U", "1e", "2/3", "1/3", 0], ["I", "6l", 0.324, 0.0113, 0.2022]], "relaxed_in": "r²SCAN+rVV10", "starting_structure": "a calculated one from the Alexandria database"}, "ground_state": {"method": "r²SCAN+rVV10", "program": "dft", "energy_above_hull_meV_per_atom": 114}, "notes_on_the_results": {"notes": ["By their coarse meshes of k-points, the list's energies can be several meV off.", "The runs in the list of orders had another structure, spin state or filling of the orbitals than the ground state, so their energies don't measure the coupling of its spins.", "The crystal's strongest bonds, judged by their lengths, formed layers before its relaxation, and now form a three-dimensional network.", "The magnetic order is undecided, since the lowest states are too close to rank with confidence. One of them has opposed spins and no net moment, and the values are for another. The spins lie 7.4 Å or more apart and hardly couple, so they would be paramagnetic at all but the lowest temperatures.", "This is the lowest state found from 17 collinear starts. The list's distances and energies, per U, are from rougher runs with fewer k-points, on one structure close to the final one. With the two compared states relaxed and with the full k-points, the best other state lies within 0.1 meV per U of it. In the rougher runs, an opposed order at +0.8 meV per U has a gap in r²SCAN+rVV10 that is 0.12 eV wider than parallel spins'. The list leaves out further states, from +1.2 up.", "Parallel spins gain 60 meV per U on leaving the crystal's symmetry, under which the electrons share a degenerate level's orbitals equally. That comes from filling some of those orbitals rather than others, together with the distortion, and mostly from the filling if the atoms hardly move.", "Spin–orbit coupling, which the search of orders leaves out, splits an f shell's levels by itself, so the real crystal may gain nothing by distorting.", "A distortion to a lower symmetry strains the crystal by up to 0.6% and shifts atoms by up to 0.04 Å, which is averaged out in the structure that is given. Before that averaging, U has 6 I (2 at 3.00, 2 at 3.01 and 2 at 3.05 Å)."]}}